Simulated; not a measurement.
{"formula": "SrCuSbS3", "space_group": "Pbam", "property": "Mössbauer parameters", "of": {"nucleus": "121Sb"}, "method": {"name": "r²SCAN", "program": "dft", "known_error": "In our tests its isomer shifts missed 16 measured ones by 0.5 mm/s on average, and its quadrupole couplings missed 83 measured ones of various elements, three of them Sb's, by 10% in the median."}, "notes": ["The parameters are for atoms at rest. Velocities are for the γ ray of 37.13 keV. The coupling is eQVzz, for the ground level's tabulated quadrupole moment Q of −543 mb (Stone, IAEA, INDC(NDS)-0833, 2021). A site's number counts its element's sites in the structure's order.", "The isomer shift is against InSb, from the density at the nucleus by a straight line that is fitted to the measured shifts of 16 sites. In our tests that line put InSb itself at +0.47 mm/s, and not at zero. How well it ranks similar crystals hasn't been tested.", "Spin–orbit coupling is left out, which can move the gradients at and beside Sb. In our tests it moved some heavy elements' by next to nothing, and Bi's in Bi₂Se₃ by over half.", "The remaining notes are on the crystal's structure and ground state.", "r²SCAN puts Cu's and Ag's filled d levels too high, so such a compound's gap is typically 0.6 to 1.1 eV too narrow, and can close."], "structure": {"cell": {"a": 11.354, "b": 12.172, "c": 8.177}, "sites": [["Sr", "4g", -0.0003, 0.1687, 0], ["Sr", "4h", 0.1697, 0.5137, 0.5], ["Cu", "8i", 0.2278, 0.3221, 0.2438], ["Sb", "4g", 0.1948, 0.5346, 0], ["Sb", "4h", 0.0088, 0.7845, 0.5], ["S", "4g", 0.243, 0.734, 0], ["S", "4h", 0.2217, 0.7547, 0.5], ["S", "8i", 0.0227, 0.3488, 0.2782], ["S", "8i", 0.163, 0.9897, 0.2164]], "relaxed_in": "r²SCAN", "starting_structure": "a guess, made by putting other elements into another crystal's structure, and relaxing or resizing it with learned potentials"}, "values": {"sites": {"Sb1": {"isomer_shift_mm_per_s": -4.0, "quadrupole_coupling_mm_per_s": 11.12, "Vzz_1e21_V_per_m2": -25.4, "asymmetry": 0.03, "Vzz_axis": "at 57° to its shortest bond (to S)"}, "Sb2": {"isomer_shift_mm_per_s": -3.54, "quadrupole_coupling_mm_per_s": 11.65, "Vzz_1e21_V_per_m2": -26.6, "asymmetry": 0.15, "Vzz_axis": "at 58° to its shortest bond (to S)"}}, "mean_isomer_shift_mm_per_s": -3.77}, "ground_state": {"method": "r²SCAN", "program": "dft", "energy_above_hull_meV_per_atom": 3, "magnetic_order": "none"}, "notes_on_the_results": {"notes": ["By Löwdin's projections, Sb1's valence shell holds 1.76 s and 2.49 p electrons, of which the p orbital along the axis of Vzz holds 1.01 electrons, and the two across it 0.74 each on average; Sb2's valence shell holds 1.74 s and 2.49 p electrons, of which the p orbital along the axis of Vzz holds 1.02 electrons, and the two across it 0.73 each on average. These counts move charge from anions to cations, so they compare only between sites with like neighbours, and to about 0.03 electron. In our tests such counts followed large changes of a gradient, but not always those of about 10%. In a few test crystals an s electron was worth about −19 mm/s of shift, and a p electron +1."]}, "run_times": {"this_property": ["r²SCAN single point with electric field gradients (48 atoms, 54 k-points): 55 s on 16 vCPUs (Intel Xeon).", "r²SCAN single point (48 atoms, 54 k-points): 84 s on 16 vCPUs (Intel Xeon).", "Together these used 37 vCPU-minutes."]}}